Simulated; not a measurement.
{"formula": "Zr3Sn2S8", "space_group": "C2/m", "property": "Seebeck coefficient against doping and temperature", "of": {"carriers": "holes"}, "method": {"name": "Boltzmann equation at a constant relaxation time, on r²SCAN's bands with spin–orbit coupling and without rVV10", "program": "The DFT code and BoltzTraP2 26.3.1", "known_error": "In our tests on 18 doped crystals with gaps under 1 eV in r²SCAN, it missed 76 measured coefficients by 24 μV/K in the median, and nine in ten by under 100."}, "notes": ["BoltzTraP2 interpolated the bands from 378 k-points that symmetry leaves distinct, and misses further points near the edges by about 4 meV.", "Each mass is that of one parabolic band with as many holes and the same conductivity or Seebeck coefficient. Those are of the holes alone, and count the undoped crystal's own among them.", "The values without an axis are for grains of all orientations side by side. In so low a symmetry the axes are the conductivity's principal ones, which are found anew at each doping and temperature.", "While one sign of carrier conducts, the coefficient depends on how the relaxation time changes with energy, and not on its length. The second set of values has scattering in proportion to the density of states, which in doped crystals missed measurements by more, nearly always falling short, and sometimes had the wrong sign.", "Doping only moves the Fermi level in the static crystal's bands, which is crude at 10²¹ per cm³. Phonon drag and polarons are left out, and whether the crystal can be so doped or so heated isn't calculated."], "caution": "Some of these results are doubtful; see the notes after them.", "structure": {"cell": {"a": 13.908, "b": 7.414, "c": 6.462, "beta": 107.97}, "sites": [["Zr", "2a", 0, 0, 0], ["Zr", "4h", 0, 0.2597, 0.5], ["Sn", "4i", 0.272, 0, 0.8459], ["S", "4i", 0.1067, 0, 0.4004], ["S", "4i", 0.3849, 0, 0.5569], ["S", "8j", 0.1118, 0.2363, 0.8998]], "relaxed_in": "r²SCAN+rVV10", "starting_structure": "a calculated one from the Alexandria database"}, "values": {"net_doping_per_cm3": [1e+18, 1e+19, 1e+20, 1e+21], "seebeck_coefficient_microvolt_per_K": {"300 K": [500, 305, 128, 47], "600 K": [574, 399, 211, 78], "900 K": [179, 408, 266, 104]}, "seebeck_coefficient_with_scattering_by_density_of_states_microvolt_per_K": {"300 K": [440, 248, 91, -1], "600 K": [505, 337, 150, 13], "900 K": [124, 337, 195, 38]}, "seebeck_coefficient_by_axis_microvolt_per_K": {"best conducting": {"300 K": [503, 307, 127, 50], "600 K": [584, 391, 200, 78], "900 K": [308, 429, 252, 103]}, "second": {"300 K": [499, 304, 131, 47], "600 K": [580, 412, 227, 79], "900 K": [297, 423, 285, 104]}, "third": {"300 K": [486, 292, 129, 37], "600 K": [493, 399, 215, 72], "900 K": [-286, 246, 268, 112]}}, "conductivity_over_relaxation_time_1e18_per_ohm_m_s": {"300 K": [0.05, 0.5, 4.6, 34], "600 K": [0.045, 0.43, 4.1, 31], "900 K": [0.17, 0.41, 3.6, 27]}, "conductivity_over_relaxation_time_by_axis_1e18_per_ohm_m_s": {"best conducting": {"300 K": [0.087, 0.87, 8.2, 51], "600 K": [0.076, 0.74, 7.0, 46], "900 K": [0.22, 0.64, 5.7, 41]}, "second": {"300 K": [0.05, 0.5, 4.6, 41], "600 K": [0.047, 0.45, 4.4, 38], "900 K": [0.19, 0.46, 4.1, 34]}, "third": {"300 K": [0.014, 0.13, 1.1, 9.1], "600 K": [0.012, 0.11, 1.1, 8.1], "900 K": [0.11, 0.12, 0.94, 7.3]}}, "undoped_seebeck_coefficient_microvolt_per_K": {"600 K": 78, "900 K": 90}, "undoped_seebeck_coefficient_with_scattering_by_density_of_states_microvolt_per_K": {"600 K": -38, "900 K": 49}, "undoped_seebeck_coefficient_by_axis_microvolt_per_K": {"best conducting": {"600 K": 64, "900 K": 146}, "second": {"600 K": 512, "900 K": 340}, "third": {"600 K": -479, "900 K": -352}}, "undoped_conductivity_over_relaxation_time_1e18_per_ohm_m_s": {"600 K": 0.01, "900 K": 0.16}, "undoped_conductivity_over_relaxation_time_by_axis_1e18_per_ohm_m_s": {"best conducting": {"600 K": 0.013, "900 K": 0.2}, "second": {"600 K": 0.01, "900 K": 0.17}, "third": {"600 K": 0.0078, "900 K": 0.12}}, "undoped_carriers_of_each_sign_per_cm3": {"600 K": 1.3e+17, "900 K": 2.5e+18}, "fermi_level_below_the_valence_band_top_eV": {"300 K": [-0.08, -0.02, 0.06, 0.27], "600 K": [-0.23, -0.11, 0.03, 0.25], "900 K": [-0.32, -0.22, -0.03, 0.22]}, "conductivity_mass_in_electron_masses": {"300 K": [0.56, 0.57, 0.61, 0.83], "600 K": [0.65, 0.65, 0.68, 0.92], "900 K": [0.76, 0.76, 0.79, 1.0]}, "seebeck_mass_in_electron_masses": {"300 K": [1.1, 1.1, 1.1, 1.6], "600 K": [1.1, 1.1, 1.1, 1.4], "900 K": [1.2, 1.2, 1.2, 1.3]}, "highest_power_factor_over_relaxation_time_1e10_W_per_m_K2_s": {"300 K": 7.9, "600 K": 22, "900 K": 34}, "doping_at_that_power_factor_per_cm3": {"300 K": 9e+20, "600 K": 4e+20, "900 K": 5e+20}, "seebeck_coefficient_at_that_power_factor_microvolt_per_K": {"300 K": 52, "600 K": 116, "900 K": 153}, "with_a_coefficient_of_at_least_100_microvolt_per_K": {"highest_power_factor_over_relaxation_time_1e10_W_per_m_K2_s": {"300 K": 7.8}, "doping_at_that_power_factor_per_cm3": {"300 K": 7e+19}, "seebeck_coefficient_at_that_power_factor_microvolt_per_K": {"300 K": 149}}, "gap_of_these_bands_eV": 0.66}, "ground_state": {"method": "r²SCAN+rVV10", "program": "dft", "energy_above_hull_meV_per_atom": 64, "magnetic_order": "none"}, "notes_on_the_results": {"notes": ["The undoped crystal's own electrons and holes change the coefficient by 10 μV/K or more up to 10¹⁸ per cm³ at 600 K and up to 10¹⁹ at 900 K, and the second set's often at heavier doping and lower temperature too. Those values hang on the gap, and on giving electrons and holes the same relaxation time. r²SCAN usually makes a gap too narrow. HSE06 gives these bands a gap of 1.03 eV.", "The bands have a gap of 0.66 eV, against a gap of 0.66 eV without spin–orbit coupling.", "Within 0.3 eV of their top, the valence bands have maxima at a point near k = (1, 0.27, 0) (2 valleys) and at a point near k = (0.17, 0.13, 0.23) (2 valleys, 0.24 eV lower). Here k is in the reciprocal axes of the conventional cell. Valleys with a barrier of under 15 meV between them count as one.", "The undoped values hang on the gap, and the coefficient above all on the assumption that electrons and holes have the same relaxation time. At 600 K the two sets disagree even in its sign, so the bands alone don't settle it. At 300 K the gap is too wide for the sums to give them.", "The highest power factor is sought among the dopings of 10¹⁷ to 10²¹ per cm³ that give the coefficient the carriers' own sign, and leave the Fermi level within 0.5 eV of the gap. At 300 K its coefficient is under 100 μV/K in size, so the carriers' own conduction of heat would leave a poor thermoelectric.", "The remaining notes are on the crystal's structure and ground state.", "At its size, the gap in r²SCAN+rVV10 is typically 20 to 40% too narrow, by our tests, and can be under half the real one."]}, "run_times": {"this_property": ["r²SCAN single point, 2 runs (13 atoms): 7 s (32 k-points) and 13 s (135 k-points) on 4 vCPUs (AMD EPYC).", "r²SCAN single point with band energies, 2 runs (13 atoms, 75 k-points): 9 s (bands at 34 k-points) and 13 s (bands at 115 k-points) on 16 vCPUs (AMD EPYC).", "r²SCAN single point with band energies, 2 runs (13 atoms, 75 k-points, bands at 15 k-points): 12 to 14 s each on 4 vCPUs (AMD EPYC).", "r²SCAN+SOC single point with band energies, 3 runs (13 atoms, 72 k-points): from 42 s (bands at 156 k-points) to 64 s (bands at 222 k-points) on 16 vCPUs, summing to 2.5 min.", "BoltzTraP2, band interpolation and Boltzmann transport (13 atoms, 8 bands, 378 irreducible k-points): 4 s on 4 vCPUs (Intel Xeon).", "BoltzTraP2, band interpolation and search for valleys (13 atoms, 8 bands, 378 irreducible k-points): 3 s on 4 vCPUs (Intel Xeon).", "Together these used 50 vCPU-minutes."]}}